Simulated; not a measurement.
{"material": "amorphous Co₇₁Hf₂₀Zr₉", "nominal_atomic_percent": {"Co": 71.0, "Hf": 20.0, "Zr": 9.0}, "how_its_cells_were_made": "The learned potential PET-OMat-S 1.0 cooled 4 melts of about 100 atoms (starting temperature 2000 to 2100 K) at 15 to 16 K/ps, with its pressure corrected to DFT's, to 45% of their starting temperature, and then to 300 K in a few ps. VASP, in r²SCAN at one k-point, with collinear spin from a ferromagnetic start, then relaxed each glass's atoms and volume at 0 K. So fast a quench leaves more disorder than a real glass has, and the composition may really crystallise or unmix.", "cell": "Number 1 of 4. One cell's values scatter about the glass's.", "atoms_in_the_cell": {"Co": 70, "Hf": 20, "Zr": 9}, "structure": {"method": "A learned potential's quench, relaxed in r²SCAN by VASP.", "cubic_cell_side_angstrom": 11.112, "positions_angstrom": {"Co": [[0.24, 2.84, 9.12], [11.09, 0.8, 4.13], [1.56, 3.63, 10.94], [7.98, 1.72, 3.83], [5.95, 2.23, 2.31], [9.91, 7.27, 0.69], [7.26, 4.04, 3.55], [8.12, 6.47, 4.82], [4.49, 10.34, 9.69], [9.19, 11.03, 8.2], [0.97, 7.71, 9.59], [7.33, 2.82, 6.24], [0.19, 4.93, 1.58], [9.99, 5.83, 3.38], [10.82, 8.28, 2.5], [1.26, 7.03, 0.99], [1.19, 2.58, 6.95], [8.51, 7.7, 2.73], [9.07, 9.67, 1.18], [2.2, 3.99, 8.42], [6.11, 4.53, 1.57], [2.13, 10.82, 0.62], [1.74, 10.12, 9.51], [0.51, 8.29, 6.36], [6.23, 3.44, 8.1], [6.45, 10.05, 11.08], [8.02, 2.67, 1.23], [4.16, 10.7, 7.24], [2.1, 8.94, 2.44], [2.39, 10.98, 3.49], [0.23, 4.24, 5.32], [3.39, 6.95, 2.87], [8.32, 0.45, 10.55], [2.53, 4.48, 5.71], [4.23, 3.46, 9.35], [4.63, 6.24, 1.02], [8.47, 6.17, 9.97], [2.46, 5.19, 1.59], [6.83, 10.27, 8.8], [6.86, 9.36, 2.32], [10.28, 10.37, 6.16], [4.08, 0.47, 5.07], [7.36, 0.4, 1.67], [0.23, 10.54, 2.14], [9.64, 1.02, 1.82], [9.96, 8.04, 4.64], [5.81, 2.31, 4.62], [5.61, 8.9, 7.36], [4.72, 8.77, 2.41], [0.68, 9.52, 4.32], [0.32, 0.67, 8.18], [0.4, 9.1, 0.25], [7.04, 7.57, 8.66], [8.87, 4.22, 5.23], [6.64, 8.94, 4.63], [4.99, 7.54, 9.63], [3.88, 6.34, 5.2], [6.15, 4.78, 5.53], [1.77, 2.13, 4.74], [1.58, 4.04, 3.41], [7.52, 1.43, 8.3], [10.11, 7.08, 8.21], [5.97, 0.03, 3.68], [10.35, 2.98, 0.43], [10.54, 4.38, 7.56], [11.08, 9.41, 8.27], [3.77, 1.92, 3.29], [6.19, 7.18, 6.05], [10.16, 6.18, 5.97], [5.23, 1.22, 8.38]], "Hf": [[10.91, 5.41, 10.07], [7.99, 5.42, 7.44], [6.13, 1.71, 10.62], [10.05, 3.16, 3.22], [1.41, 6.07, 7.3], [8.58, 5.13, 1.21], [8.79, 3.15, 9.57], [6.86, 7.6, 0.44], [3.04, 8.5, 8.12], [8.52, 8.56, 6.74], [4.25, 4.32, 3.69], [6.18, 4.99, 10.16], [3.34, 8.56, 0.16], [2.97, 5.84, 10.09], [9.06, 8.92, 9.83], [6.08, 6.69, 3.3], [3.99, 3.34, 0.79], [1.73, 11.01, 6.33], [4.42, 0.08, 1.56], [1.27, 6.66, 4.16]], "Zr": [[4.05, 2.59, 6.56], [4.65, 5.7, 7.56], [6.76, 0.16, 6.13], [8.93, 10.35, 3.82], [3.87, 8.92, 4.92], [2.77, 1.35, 9.52], [9.79, 1.9, 6.33], [1.45, 1.88, 1.86], [10.84, 0.48, 10.62]]}}, "density": {"method": "The volume that VASP's r²SCAN gave after the learned potential's quench.", "known_error": "Against 31 measured amorphous metals it was 3% high on average, and its root-mean-square error in a change was 9%.", "g_per_cm3": 10.3}}